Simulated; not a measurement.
{"formula": "HoAsO4", "space_group": "I4_1/amd", "property": "point defect", "of": {"defect": "O vacancy"}, "method": {"name": "HSE06 supercell at one k-point, with the atoms held where r²SCAN left them after a search in PBEsol, and corrected for its size", "program": "VASP 6.6.1, with our DFT code for the band gap and the permittivities, and pydefect 0.10.1 for the correction", "known_error": "Seven anion vacancies' levels were 0.5 eV from measured ones on average."}, "notes": ["Charges from +2 to 0 were calculated, in a supercell of 72 atoms whose images lie 9.9 Å apart. There, at one mean-value k-point, away from Γ, VASP relaxed six defect structures with PBEsol, and then, with r²SCAN, the best at each charge that the defect held. A relaxation stops, often at its first step in the second functional, once it is predicted to gain under 4 meV more in the first or 8 meV in the second, and that gain is counted. One that runs out of steps may have up to 50 meV left. The size correction (after Kumagai and Oba) uses a static permittivity of 8.8 to 10.1 by axis.", "The remaining notes are on the crystal's structure and ground state.", "Ho is calculated as trivalent, with its 4f electrons held in the core, so their moment and levels are left out. Its PAW file is pslibrary's, regenerated with an added f projector that was set by agreement with VASP.", "The gap in r²SCAN is usually too narrow, but the 4f levels that are left out, above all Pr's and Tb's, can really lie inside a wide gap, and make the real one narrower still."], "caution": "Some of these results are doubtful; see the notes after them.", "values": {"host_band_gap_eV": 6.07, "stable_charges": [2, 0], "further_charges_may_be_stable": true, "transition_levels": [{"charges": "+2/0", "above_valence_band_eV": 2.23, "below_conduction_band_eV": 3.85}]}, "structure": {"origin_choice": 2, "cell": {"a": 7.027, "c": 6.264}, "sites": [["Ho", "4a", 0, 0.75, 0.125], ["As", "4b", 0, 0.25, 0.375], ["O", "16h", 0, 0.068, 0.1995]], "relaxed_in": "r²SCAN", "starting_structure": "a calculated one from the Materials Project"}, "ground_state": {"method": "r²SCAN", "program": "our DFT code", "energy_above_hull_meV_per_atom": 0, "magnetic_order_without_4f_moments": "none"}, "notes_on_the_results": {"notes": ["VASP then ran HSE06 on three of the defect's structures and on the perfect cell, with the atoms held. Those are the states that were stable in r²SCAN or might become so, and the hybrid hasn't tested any other charge. The valence-band top is the perfect cell's highest level, moved by r²SCAN's step from its k-point to the true top, and the gap of 6.1 eV is HSE06's by our DFT code. The 4f electrons of Ho are held in the core, so any band edge, level or trapping that they would bring is left out.", "As the Fermi level rises through the gap, the defect's charge goes from +2 to 0. (+2/0) lies 2.23 eV above the valence-band top and 3.85 eV below the conduction-band bottom. It takes more than one electron at once (negative U), and there the charge +1 lies 0.36 eV higher. No negative state was found to be stable in the gap.", "Counting from the valence-band top, the study from r²SCAN's energies, in the same gap, has (+2/0) at 2.09 eV.", "At a charge of +2, its nearest As (at first 1.69 Å away) moves about 0.9 Å outwards. At a charge of 0, its nearest As (at first 1.69 Å away) moves about 0.25 Å inwards.", "At a charge of +1, HSE06 leaves a force of 0.8 eV/Å, net of any in the perfect cell, on an atom of a localised state that misses being stable by 0.36 eV, so that state might gain up to some tenths of an eV by relaxing.", "No run was made at a negative charge, since the search stops where PBEsol shows no level of the defect's own for more electrons, so such a state isn't ruled out.", "HSE06 often makes so wide a gap too narrow, by a few tenths of an eV or, in the widest, by over 2 eV, so levels may lie further from one edge or both than is given, and one just inside the true gap may be missed.", "The remaining notes are on the crystal's structure and ground state.", "Only estimates put some other structures of this formula higher, so one may still be lower. They rest partly on a stored DFT result in our DFT code's r²SCAN+rVV10, shifted by a fit to the scale of our DFT code's r²SCAN, and partly on a structure that a learned potential relaxed, and DFT didn't."]}, "run_times": {"this_property": ["Our DFT code, r²SCAN single point (12 atoms, 4×4×4 k-mesh): 6 s on 4 vCPUs (AMD EPYC).", "Our DFT code, HSE06 single point with band energies (12 atoms, 32 k-points, bands at 2 k-points): 26 s on 16 vCPUs (AMD EPYC).", "Our DFT code, r²SCAN single point with band energies (12 atoms, 5×5×5 k-mesh, bands at 4 k-points): 6 s on 4 vCPUs (AMD EPYC).", "Our DFT code, r²SCAN DFPT Γ-point phonons, permittivity and Born charges with their ground state (12 atoms, 4×4×4 k-mesh, 4×4×4 k-mesh for the field's response in a reduced basis, 8×8×8 k-mesh for the sum of the electric susceptibility): 3.0 min on 16 vCPUs (AMD EPYC).", "pydefect, finite-size charge corrections, 8 runs: 2 s each on 4 vCPUs (AMD EPYC), summing to 16 s.", "Its runs, timed or not, include those on the perfect crystal, and the semilocal search for the defect's structures."]}}